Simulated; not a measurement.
{"formula": "CaWO4", "space_group": "I4_1/a", "property": "the electronic and static permittivities, Born charges and optical vibrations at Γ", "method": {"name": "the dielectric response, starting from the crystal as relaxed in revPBE", "program": "our DFT code", "run_in": "revPBE", "as_run": ["Our DFT code calculated the response to a field and the vibrations at Γ by perturbation theory in revPBE, for the relaxed crystal."], "by_quantity": ["birefringence: revPBE, of the electrons alone, at long wavelengths; in size", "refractive index: revPBE, of the electrons alone, at long wavelengths"], "in_general": "Perturbation theory gives the electronic permittivity and, except in most magnets, the Born charges. Where it can't take the ground state's functional, another stands in. Harmonic vibrations give the ions' part. Against measurements, r²SCAN's electronic permittivity was typically 5% off (HSE06's 2%), at worst 31% high or 66% low, and the top frequency 3%. Across 120 crystals, r²SCAN's static permittivity was typically 4% off below 20, and 21% above. Our DFT code gives the electrons' response and force constants. A repeat uses VASP. Our own scripts take slopes where runs give only forces or Berry phases, impose symmetry and sum rules, find the modes, and apply Gonze and Lee's formulas."}, "notes": ["Our DFT code calculated the response to a field and the vibrations at Γ by perturbation theory in revPBE, for the relaxed crystal."], "structure": {"origin_choice": 2, "cell": {"a": 5.367, "c": 11.717}, "sites": [["Ca", "4a", 0, 0.25, 0.125], ["W", "4b", 0, 0.25, 0.625], ["O", "16f", 0.144, 0.0077, 0.7089]], "relaxed_in": "revPBE", "starting_structure": "a measured one from the Crystallography Open Database"}, "values": {"electronic_permittivity": 3.6, "static_permittivity": 12.4, "refractive_index": 1.897, "birefringence": 0.011, "lowest_optical_vibration_at_Γ_in_cm⁻¹": 84, "highest_vibration_at_Γ_without_the_longitudinal_shift_in_cm⁻¹": 886, "highest_vibration_at_Γ_with_the_longitudinal_shift_in_cm⁻¹": 886}, "notes_on_the_results": {"notes": ["Electronic permittivity ε∞, with the ions held: 3.59 in the plane of a and b and 3.63 along c, with a mean of 3.60. Well below the gap and above the vibrations, the mean gives a refractive index of 1.897, and the birefringence is 0.011, with the higher index for a field along c.", "Born charges in e, as means over directions: Ca +2.88, W +4.23, O −1.78 (principal values −3.15, −1.16 and −1.03).", "Static permittivity, with the ions free and the cell held: 13.0 in the plane of a and b and 11.3 along c, with a mean of 12.4. Of the 8.80 that the ions add to the mean, 4.67 comes from the vibration at 160 cm⁻¹ (kinetic energy 69% Ca and 27% O), 1.24 from that at 142 cm⁻¹ (81% Ca and 16% W) and 0.97 from that at 231 cm⁻¹ (87% O). The lowest vibration that adds 0.1 or more is at 134 cm⁻¹ (76% O and 17% Ca), and adds 0.36. The polar vibrations' mean frequency, weighted by what each adds and taken over inverse squares, is 173 cm⁻¹.", "Optical vibrations at Γ, without the longitudinal shift, run from 84 to 886 cm⁻¹, and number 33. The lowest one's kinetic energy is 85% W and 15% O, and the highest one's 100% O. With the field that a long polar wave brings, the polar vibrations reach 862 cm⁻¹ at most, so the highest frequency is still the 886 of one that isn't polar."]}, "run_times": {"this_calculation": ["Our DFT code, revPBE DFPT Γ-point phonons, permittivity and Born charges with their ground state (12 atoms, 75 k-points): 45 s on 16 vCPUs (Intel Xeon)."]}}